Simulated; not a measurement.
{"formula": "Fe6Ga", "space_group": "R-3m", "property": "magnetic ground state among collinear orders", "method": {"name": "r²SCAN", "program": "dft", "known_error": "On metals of V to Ni other than oxides and halides in our tests, it told rightly whether a magnet has a net moment or is an antiferromagnet in 82 of 96, made strong magnets' net moments 14% too large on average, and gave moments to 13 of 22 that have no magnetic order. Its competing phases and elements may have used one too. Put on one zero, their energies agreed within 0.13 meV per atom in nine of ten, but about one magnetic run in fifty ended in another state."}, "notes": ["The moments are spins alone, and a site's is that within a sphere whose radius is about 0.4 of its atom's shortest bond.", "A label such as Fe1 counts that element's sites, in the structure's order.", "Moments that are too large can reverse the polarisation's sign, as they do in iron.", "r²SCAN puts the magnetic metals Cr, Fe and Co too low in energy beside many of their compounds, so one that has been made can seem unstable, most of all where that element is among its competing phases.", "In our tests r²SCAN made most magnetic metals' net moments too large, a few by over half. A weak moment can be several times too large, and even a large one may not be real."], "caution": "Some of these results are doubtful; see the notes after them.", "values": {"magnetic_order": "ferromagnetic", "kind_of_order_is_decided_in_this_method": true, "net_moment_μB_per_formula_unit": 15.22, "magnetisation_T": 2.13, "site_moments_μB": {"Fe1": 2.77, "Fe2": 2.62, "Fe3": 2.65, "Ga": -0.11}, "spin_polarisation_at_fermi_level_percent": -22, "list_of_orders": [{"order": "parallel spins", "energy_meV_per_magnetic_atom": 0}, {"order": "spins opposed in none of the Fe1–Fe2 pairs at 2.41 Å, none of the Fe2–Fe3 pairs at 2.47 Å, none of the Fe1–Fe3 pairs at 2.51 Å and all of the Fe2–Fe3 pairs at 2.52 Å", "energy_meV_per_magnetic_atom": 71}, {"order": "spins opposed in none of the Fe1–Fe2 pairs at 2.41 Å, 1/3 of the Fe2–Fe3 pairs at 2.47 Å, 1/3 of the Fe1–Fe3 pairs at 2.51 Å and none of the Fe2–Fe3 pairs at 2.52 Å", "energy_meV_per_magnetic_atom": 153}, {"order": "spins opposed in all of the Fe1–Fe2 pairs at 2.41 Å, none of the Fe2–Fe3 pairs at 2.47 Å, none of the Fe1–Fe3 pairs at 2.51 Å and none of the Fe2–Fe3 pairs at 2.52 Å", "energy_meV_per_magnetic_atom": 188}]}, "structure": {"cell": {"a": 4.074, "c": 17.418}, "sites": [["Fe", "6c", 0, 0, 0.1444], ["Fe", "6c", 0, 0, 0.2828], ["Fe", "6c", 0, 0, 0.4275], ["Ga", "3a", 0, 0, 0]], "relaxed_in": "r²SCAN", "starting_structure": "a calculated one from the Alexandria database"}, "ground_state": {"method": "r²SCAN", "program": "dft", "energy_above_hull_meV_per_atom": 5}, "notes_on_the_results": {"notes": ["By their coarse meshes of k-points, the list's energies can be several meV off.", "The polarisation is averaged over about 0.1 eV, and is negative since it favours the minority spin.", "This is the lowest state found from 34 collinear starts. The list's distances and energies, per Fe, are from rougher runs with fewer k-points, on the structure relaxed from parallel spins. With the two compared states relaxed and with the full k-points, the best other state lies 68 meV per Fe higher. The list leaves out further states, from +189 up."]}}